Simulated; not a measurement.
{"subject": "A step of wet etching: the Si–Cl bond of Si(OSiH₃)₃–Cl, attacked in water by H₃O⁺ (hydrolysis), with 3 further water molecules", "context": "The cluster is a free molecule that stands for one site of SiO₂ with leftover Cl, with no lattice to hold it. The etchant is met in acid baths. Clusters and etchants are crossed systematically, so this needn't be a workable etch, and one step's rate isn't a film's etch rate.", "cluster_smiles": "[SiH3]O[Si:1](O[SiH3])(O[SiH3])[Cl:2]", "etchant_smiles": "[OH3+:3]", "numbered_atoms": "1 is the centre, 2 leaves it, and 3 or an atom like it attacks. Protons on N, O, S and halogens are free to move, so the names are of the starting forms.", "total_charge": 1, "method": {"search": "A learned potential (OrbMol-v2), with a correction for the solvent that we fitted to DFT, searched at random for the complexes, intermediates and saddles, with protons passing directly or by way of the other molecules. It kept only paths on which the named etchant breaks the named bond, though a water may bind the centre too, and which leave the cluster's other bonds whole. So an attack by another of the molecules, on another bond or on a capping group may be faster. Most of that search ran on a quicker network that we taught to copy the potential, which then refined the lowest. All structures are closed shells, so no path by way of radicals, or of the solid's own electrons and holes, was searched.", "structures_and_vibrations": "B3LYP-D4 in PySCF, in a C-PCM continuum of water with SMD's radii (but at least 2 Å for metals), then converged the lowest candidates, followed each saddle downhill to both its ends by relaxations in short steps, and gave the vibrations, by differences of its forces. Its basis is def2-SVP on H to F, and def2-TZVP on heavier atoms without the main groups' f functions, with diffuse functions on N, chalcogens and halogens. Every structure, vibration and energy here is from DFT or beyond. ", "energies": "Final energies are single points by PySCF, in the def2-TZVPD basis with density fitting, in SMD's continuum of water at 25 °C, with SMD18's radii for Br and I and at least 2 Å for each metal. Elements past Kr have def2's scalar-relativistic core potentials, and there is no other relativity, no spin–orbit coupling and no counterpoise correction. The second continuum is C-PCM, with 1.2 times the van der Waals radii (1.32 Å for H, and at least 2.4 Å for metals) and no surface tensions. The values in a vacuum are on the same structures. There most ions with two or more negative charges don't bind their last electrons, which only the basis holds in. CCSD(T) is a composite estimate of its basis limit in a vacuum, with ωB97M-V's solvation energy added: Hartree–Fock in quadruple zeta, MP2's correlation extrapolated from triple and quadruple zeta (both by PySCF), and Psi4's DLPNO-CCSD(T) less its local MP2 in triple zeta, with its normal cut-offs, but for a tight one on pairs and looser ones on triples. The bases are jun-cc-pV(n+d)Z for H, B to F and Al to Cl, cc-pwCVnZ for the d block, and aug-cc-pwCVnZ less its highest diffuse shell for the heavier p block, with core potentials from Cu on. The d block's outer cores and the heavier p block's d shells are correlated, and other cores are frozen. On 14 small reactions of ours, the local approximation was 0.014 eV (0.6% of their mean size) from canonical CCSD(T) on average, and at most 0.04 eV (3%), and bound every complex a little too weakly.", "charges_and_bond_orders": "Charges, Wiberg's bond orders (both in intrinsic atomic orbitals) and frontier levels are ωB97M-V's in SMD. Atoms are numbered by their lines in that point's own structure, and angles are in degrees.", "free_energies": "A free energy adds to each method's energy the zero-point and thermal terms of a rigid rotor and harmonic oscillator, with Grimme's free-rotor entropy for soft modes, at 1 mol/L. Each state is the lowest arrangement that was found for it, with no symmetry number or entropy of conformers, so values are for one bond. Changes of conformer and of hydrogen bonds, the moves of protons away from an intermediate's centre or within the reactants' and products' complexes, and a metal's uptake of water are all taken to be fast.", "barriers_and_rates": "The barrier is the largest rise in free energy along the path, from the separate reactants, their complex, or any intermediate that is reached before that rise's top. B3LYP-D4, with estimated thermal terms, judges which minima off the path are so reached. But where such a minimum seemed deep enough to raise the barrier, and its way in lay within about 30 kJ/mol of that top, ωB97M-V at 25 °C settles it for all methods. Every method's barrier is along the path that is lowest by ωB97M-V, which needn't be its own lowest. Rates are Eyring's, with no tunnelling or recrossing. The continuum is that of pure water at 25 °C at every temperature, which is a rough stand-in for a hot or concentrated bath, and its own entropy is counted in the energy. Bringing molecules together costs a gas's entropy here, so a barrier from the separate reactants probably grows too fast with temperature, by roughly 15 kJ/mol in 100 K, and these rates give no reliable activation energy."}, "known_errors": "These calculations missed their check against measurements, in every method. On 31 measured rates of molecules in water, ωB97M-V's barriers are 13 kJ/mol (17%) off on average, which is over a hundredfold in rate. It orders 49 of 53 clearly different pairs of molecules' rates rightly, but its differences are about as far off as the measured ones are large. Against 19 etch rates of Si, Ge and their compounds, each taken as one site's barrier, it's 27 kJ/mol (30%) off, and orders only 16 of 21 clear pairs rightly, so it doesn't predict selectivities. Its 22 activation energies are 30 kJ/mol (51%) too low on average. No molecule tested an oxidation, fluoride's attack on Si, or any bond of Si or Ge but Si–O, and nothing tested HfO₂, ZrO₂, a low-k film or any III–V compound but AlN. H₃O⁺ has to stay beside the bond, and one of its own few waters attacks, so its barrier is probably higher than in a bath. Water's own path also runs in such a bath, so a barrier above water's doesn't mean that this etchant slows the step. In our own tests, three new searches in place of the one, with an earlier and less thorough way of following them up, moved 102 barriers by 4 kJ/mol (6%) on average, 13 of them by over 10, and by at most 26. Converging and vibrating the structures again in a triple-zeta basis on every atom moved 21 smaller cases' barriers by 1.2 kJ/mol (1.4%) on average, and by at most 4. The forces leave out the grid's response. Adding it, on a finer grid, moved 34 structures' free energies by 0.3 kJ/mol on average (0.4% of a typical barrier), and by at most 3.", "separate_reactants": {"about": "The zero of every level is the cluster alone at 1 mol/L, and the etchant together with its waters at 1 mol/L, each in the continuum.", "cluster": {"centre": "Si3", "centre's_charge": 1.79, "centre's_neighbours": [{"atoms": "Si3–Cl4", "group": "Cl, which leaves", "length_ang": 2.071, "bond_order": 0.84, "charge": -0.37, "hydrogen_bonds_accepted": 0}, {"atoms": "Si3–O2", "group": "O(Si)", "length_ang": 1.607, "bond_order": 0.74, "charge": -1.01, "hydrogen_bonds_accepted": 0, "angle_from_the_leaving_atom": 108}, {"atoms": "Si3–O5", "group": "O(Si)", "length_ang": 1.607, "bond_order": 0.75, "charge": -1.01, "hydrogen_bonds_accepted": 0, "angle_from_the_leaving_atom": 108}, {"atoms": "Si3–O7", "group": "O(Si)", "length_ang": 1.606, "bond_order": 0.75, "charge": -1.01, "hydrogen_bonds_accepted": 0, "angle_from_the_leaving_atom": 109}], "highest_filled_eV": -11.166, "lowest_empty_eV": 0.632, "imaginary_modes_counted_as_real_per_cm": ["17i", "7i"]}, "etchant_with_its_waters": {"molecules": "H₃O⁺ + 3 H₂O", "highest_filled_eV": -12.24, "imaginary_modes_counted_as_real_per_cm": ["30i"]}}, "mechanism": "associative: the centre takes a new group, and the bond breaks afterwards", "lowest_path_found": [{"point": "the reactants' complex", "molecules": "Si₄H₉O₃Cl + H₃O⁺ + 3 H₂O", "energy_without_thermal_terms_by_ωB97M-V_kJ_per_mol": -29.4, "centre": "Si3", "centre's_charge": 1.76, "centre's_neighbours": [{"atoms": "Si3–Cl8", "group": "Cl, which leaves", "length_ang": 2.063, "bond_order": 0.86, "charge": -0.34, "hydrogen_bonds_accepted": 0}, {"atoms": "Si3–O2", "group": "O(Si)", "length_ang": 1.615, "bond_order": 0.74, "charge": -1.0, "hydrogen_bonds_accepted": 1, "angle_from_the_leaving_atom": 109}, {"atoms": "Si3–O4", "group": "O(Si)", "length_ang": 1.615, "bond_order": 0.74, "charge": -1.0, "hydrogen_bonds_accepted": 1, "angle_from_the_leaving_atom": 109}, {"atoms": "Si3–O6", "group": "O(Si)", "length_ang": 1.615, "bond_order": 0.74, "charge": -1.0, "hydrogen_bonds_accepted": 1, "angle_from_the_leaving_atom": 109}], "imaginary_modes_counted_as_real_per_cm": ["15i"]}, {"point": "saddle 1", "what": "Between the two ends of its descents, Si3–O11 forms.", "unstable_mode_per_cm": "127i", "that_mode_mostly_changes": ["Si3–O11"], "free_energy_at_25_C_kJ_per_mol": {"ωB97M-V": 78.8, "PBE0-D3(BJ)": 82.5, "r²SCAN-D4": 79.0, "LC-ωPBE-D3(BJ)": 82.5, "ωB97M-V in C-PCM": 85.8}, "energy_without_thermal_terms_by_ωB97M-V_kJ_per_mol": -3.5, "centre": "Si3", "centre's_charge": 1.76, "centre's_neighbours": [{"atoms": "Si3–Cl8", "group": "Cl, which leaves", "length_ang": 2.169, "bond_order": 0.7, "charge": -0.44, "hydrogen_bonds_accepted": 0}, {"atoms": "Si3–O2", "group": "O(Si)", "length_ang": 1.615, "bond_order": 0.75, "charge": -1.0, "hydrogen_bonds_accepted": 0, "angle_from_the_leaving_atom": 99}, {"atoms": "Si3–O4", "group": "O(Si)", "length_ang": 1.616, "bond_order": 0.74, "charge": -1.0, "hydrogen_bonds_accepted": 0, "angle_from_the_leaving_atom": 99}, {"atoms": "Si3–O6", "group": "O(Si)", "length_ang": 1.634, "bond_order": 0.71, "charge": -0.99, "hydrogen_bonds_accepted": 1, "angle_from_the_leaving_atom": 98}, {"atoms": "Si3–O11", "group": "OH₂", "length_ang": 2.28, "bond_order": 0.2, "charge": -0.72, "hydrogen_bonds_accepted": 0, "angle_from_the_leaving_atom": 178}]}, {"point": "intermediate 1", "what": "an adduct", "molecules": "Si₄H₁₁O₄Cl + H₃O⁺ + 2 H₂O", "free_energy_at_25_C_kJ_per_mol": {"ωB97M-V": 74.0, "PBE0-D3(BJ)": 76.5, "r²SCAN-D4": 75.5, "LC-ωPBE-D3(BJ)": 77.3, "ωB97M-V in C-PCM": 88.4}, "energy_without_thermal_terms_by_ωB97M-V_kJ_per_mol": -13.0, "centre": "Si3", "centre's_charge": 1.79, "centre's_neighbours": [{"atoms": "Si3–Cl8", "group": "Cl, which leaves", "length_ang": 2.304, "bond_order": 0.55, "charge": -0.5, "hydrogen_bonds_accepted": 0}, {"atoms": "Si3–O2", "group": "O(Si)", "length_ang": 1.623, "bond_order": 0.74, "charge": -1.01, "hydrogen_bonds_accepted": 0, "angle_from_the_leaving_atom": 92}, {"atoms": "Si3–O4", "group": "O(Si)", "length_ang": 1.623, "bond_order": 0.74, "charge": -1.01, "hydrogen_bonds_accepted": 0, "angle_from_the_leaving_atom": 93}, {"atoms": "Si3–O6", "group": "O(Si)", "length_ang": 1.658, "bond_order": 0.67, "charge": -0.99, "hydrogen_bonds_accepted": 1, "angle_from_the_leaving_atom": 92}, {"atoms": "Si3–O11", "group": "OH₂", "length_ang": 1.916, "bond_order": 0.38, "charge": -0.68, "hydrogen_bonds_accepted": 0, "angle_from_the_leaving_atom": 178}]}, {"point": "saddle 2", "what": "Between the two ends of its descents, Si3–Cl8 breaks and H30 moves from O12 to O10.", "unstable_mode_per_cm": "44i", "that_mode_mostly_changes": ["Si3–Cl8"], "free_energy_at_25_C_kJ_per_mol": {"ωB97M-V": 77.3, "PBE0-D3(BJ)": 82.0, "r²SCAN-D4": 76.5, "LC-ωPBE-D3(BJ)": 82.7, "ωB97M-V in C-PCM": 90.3}, "energy_without_thermal_terms_by_ωB97M-V_kJ_per_mol": -9.8, "centre": "Si3", "centre's_charge": 1.85, "centre's_neighbours": [{"atoms": "Si3–Cl8", "group": "Cl, which leaves", "length_ang": 2.613, "bond_order": 0.31, "charge": -0.6, "hydrogen_bonds_accepted": 1}, {"atoms": "Si3–O2", "group": "O(Si)", "length_ang": 1.611, "bond_order": 0.75, "charge": -1.01, "hydrogen_bonds_accepted": 0, "angle_from_the_leaving_atom": 85}, {"atoms": "Si3–O4", "group": "O(Si)", "length_ang": 1.613, "bond_order": 0.76, "charge": -1.0, "hydrogen_bonds_accepted": 0, "angle_from_the_leaving_atom": 86}, {"atoms": "Si3–O6", "group": "O(Si)", "length_ang": 1.608, "bond_order": 0.76, "charge": -1.0, "hydrogen_bonds_accepted": 0, "angle_from_the_leaving_atom": 89}, {"atoms": "Si3–O11", "group": "OH₂", "length_ang": 1.827, "bond_order": 0.44, "charge": -0.68, "hydrogen_bonds_accepted": 0, "angle_from_the_leaving_atom": 176}], "other_changing_bonds": [{"atoms": "O10–H30", "length_ang": 1.396, "bond_order": 0.27}, {"atoms": "O12–H30", "length_ang": 1.08, "bond_order": 0.56}]}, {"point": "the products' complex", "molecules": "Si₄H₁₀O₄ + Cl⁻ + 2 H₃O⁺ + H₂O", "energy_without_thermal_terms_by_ωB97M-V_kJ_per_mol": -39.1, "centre": "Si3", "centre's_charge": 1.96, "centre's_neighbours": [{"atoms": "Si3–Cl8", "group": "Cl, which leaves", "length_ang": 5.07, "bond_order": 0, "charge": -0.71, "hydrogen_bonds_accepted": 2}, {"atoms": "Si3–O2", "group": "O(Si)", "length_ang": 1.605, "bond_order": 0.76, "charge": -1.01, "hydrogen_bonds_accepted": 0}, {"atoms": "Si3–O4", "group": "O(Si)", "length_ang": 1.606, "bond_order": 0.76, "charge": -1.01, "hydrogen_bonds_accepted": 0}, {"atoms": "Si3–O6", "group": "O(Si)", "length_ang": 1.646, "bond_order": 0.69, "charge": -0.99, "hydrogen_bonds_accepted": 1}, {"atoms": "Si3–O10", "group": "OH", "length_ang": 1.643, "bond_order": 0.72, "charge": -0.85, "hydrogen_bonds_accepted": 1}]}], "barrier": {"range_over_the_methods_kJ_per_mol": 11.5, "that_range_as_percent_of_ωB97M-V's_barrier": 15, "by_ωB97M-V_it_runs": "from the separate reactants to saddle 1", "its_parts_by_ωB97M-V_kJ_per_mol": {"energy_in_a_vacuum": 24.4, "the_continuum": -27.9, "zero_point_energy": 14.7, "thermal_enthalpy": -6.5, "minus_T_times_entropy": 74.2}, "the_same_rise_by_the_structures'_B3LYP-D4_kJ_per_mol": 85.5}, "rates": [{"celsius": 25, "barrier_by_ωB97M-V_kJ_per_mol": 78.8, "log10_of_the_rate_per_second_with_1_mol_per_L_of_etchant": {"ωB97M-V": -1.0, "PBE0-D3(BJ)": -1.7, "r²SCAN-D4": -1.1, "LC-ωPBE-D3(BJ)": -1.7, "ωB97M-V in C-PCM": -3.0}, "log10_of_the_dilute_rate_constant_from_the_separate_reactants_by_ωB97M-V_L_per_mol_s": -1.0}, {"celsius": 80, "barrier_by_ωB97M-V_kJ_per_mol": 91.4, "log10_of_the_rate_per_second_with_1_mol_per_L_of_etchant": {"ωB97M-V": -0.7, "PBE0-D3(BJ)": -1.2, "r²SCAN-D4": -0.7, "LC-ωPBE-D3(BJ)": -1.3, "ωB97M-V in C-PCM": -2.5}}, {"celsius": 160, "barrier_by_ωB97M-V_kJ_per_mol": 109.7, "log10_of_the_rate_per_second_with_1_mol_per_L_of_etchant": {"ωB97M-V": -0.3, "PBE0-D3(BJ)": -0.8, "r²SCAN-D4": -0.3, "LC-ωPBE-D3(BJ)": -0.9, "ωB97M-V in C-PCM": -1.8}}], "net_reaction": {"about": "That bond's reaction with the neutral reagent, between separate molecules in the continuum with no explicit water, each at 1 mol/L but for water, which is pure. Against eight measured equilibria, ωB97M-V's net reactions are 28 kJ/mol (109%) too favourable for the four in which HF replaces a borate's OH, and 6 (47%) off on average for the rest.", "smiles": "O + [SiH3]O[Si](Cl)(O[SiH3])O[SiH3] >> Cl + O[Si](O[SiH3])(O[SiH3])O[SiH3]", "free_energy_at_25_C_kJ_per_mol": {"ωB97M-V": -9.4, "PBE0-D3(BJ)": -4.8, "r²SCAN-D4": -9.9, "LC-ωPBE-D3(BJ)": -7.4, "CCSD(T)": -8.7, "ωB97M-V in C-PCM": -14.8}, "energy_without_thermal_terms_by_ωB97M-V_kJ_per_mol": 0.1}, "other_saddles_or_held_points": {"about": "These are the structures' own B3LYP-D4 energies, with no thermal terms, above the reactants' complex. None is on the paths above.", "list": [{"between": ["the products' complex", "an adduct"], "is_a_saddle": true, "energy_kJ_per_mol": 43.7, "changing_bonds_ang": ["O–H 1.16", "Si–Cl 2.42", "O–H 1.26"]}, {"between": ["an adduct", "an adduct"], "is_a_saddle": true, "energy_kJ_per_mol": 58.3, "changing_bonds_ang": ["O–H 1.30", "O–H 1.13"]}, {"between": ["the products' complex", "an adduct"], "is_a_saddle": true, "energy_kJ_per_mol": 62.8, "changing_bonds_ang": ["Si–Cl 2.32", "O–H 1.21", "O–H 1.20", "O–H 1.45", "O–H 1.05"]}]}, "starts_in_the_search": 10754, "series": ["Si–Cl, with OH or OSiH₃ on the centre, in which what changes is the number of OSiH₃ groups on the centre", "Si(OSiH₃)₃–Cl with each etchant"], "structures_ang": {"the separate cluster": ["Si -2.147 -0.123 1.710", "O -0.904 -0.178 0.624", "Si 0.536 0.230 0.038", "Cl 1.531 1.336 1.479", "O 0.398 1.128 -1.287", "Si -0.341 2.349 -2.125", "O 1.414 -1.072 -0.302", "Si 2.034 -2.541 0.139", "H -3.301 0.547 1.069", "H -2.501 -1.512 2.077", "H -1.717 0.632 2.909", "H 0.199 3.647 -1.661", "H -0.042 2.149 -3.559", "H -1.802 2.292 -1.888", "H 2.637 -3.148 -1.068", "H 3.063 -2.338 1.184", "H 0.944 -3.398 0.659"], "the reactants' complex": ["Si 1.337 1.288 2.731", "O 0.673 1.131 1.203", "Si 1.067 0.881 -0.344", "O -0.208 1.175 -1.290", "Si -1.189 2.417 -1.835", "O 1.564 -0.642 -0.546", "Si 2.332 -1.651 -1.637", "Cl 2.599 2.162 -0.862", "O -1.357 -1.489 -1.908", "O -2.283 0.880 1.225", "O 0.323 -2.150 1.696", "O -1.934 -1.591 0.598", "H 1.866 2.661 2.874", "H 2.422 0.295 2.887", "H 0.241 1.040 3.689", "H -2.482 1.803 -2.198", "H -0.546 3.033 -3.016", "H -1.350 3.414 -0.755", "H 1.871 -1.323 -3.004", "H 1.960 -3.031 -1.263", "H 3.792 -1.446 -1.518", "H -2.117 -1.526 -2.509", "H -1.000 -0.587 -1.995", "H -1.751 -1.582 -0.410", "H -1.371 1.180 1.392", "H -2.763 1.038 2.053", "H -2.123 -0.622 0.874", "H 0.524 -3.097 1.769", "H 0.958 -1.800 1.045", "H -1.058 -1.863 1.055"], "saddle 1": ["Si -2.410 -1.664 0.130", "O -1.350 -0.395 0.110", "Si -0.323 0.450 1.027", "O -0.793 1.872 1.633", "Si -1.146 2.666 3.041", "O 1.266 0.235 0.710", "Si 2.559 1.211 0.308", "Cl -0.423 -0.744 2.834", "O 1.654 -2.446 -0.031", "O 0.233 -2.389 -2.071", "O -0.157 1.738 -0.848", "O 0.132 0.014 -2.993", "H -1.706 -2.920 0.471", "H -2.987 -1.757 -1.229", "H -3.483 -1.404 1.117", "H -2.358 2.084 3.662", "H -1.391 4.080 2.680", "H -0.002 2.572 3.976", "H 3.741 0.620 0.976", "H 2.758 1.197 -1.157", "H 2.326 2.585 0.800", "H 1.290 -3.055 0.633", "H 1.591 -1.550 0.367", "H 0.218 -1.437 -2.453", "H 0.609 -2.980 -2.747", "H 0.848 -2.428 -1.200", "H -0.114 1.183 -1.661", "H -0.925 2.319 -0.961", "H -0.592 0.092 -3.638", "H 0.937 0.254 -3.484"], "intermediate 1": ["Si -1.348 2.797 2.852", "O -1.016 2.097 1.391", "Si -0.505 0.734 0.673", "O -1.476 -0.445 0.124", "Si -1.985 -1.992 0.399", "O 1.104 0.624 0.287", "Si 2.516 0.850 1.162", "Cl -0.182 -0.327 2.693", "O 1.551 -3.211 -1.396", "O 1.464 -0.761 -2.004", "O -0.853 1.601 -1.000", "O -0.782 -0.055 -3.106", "H -0.126 2.879 3.683", "H -2.404 2.044 3.563", "H -1.832 4.164 2.549", "H -0.825 -2.895 0.589", "H -2.734 -2.400 -0.812", "H -2.875 -2.049 1.579", "H 2.966 -0.429 1.748", "H 3.513 1.327 0.178", "H 2.294 1.869 2.208", "H 1.059 -3.398 -0.578", "H 2.460 -3.505 -1.220", "H 1.496 -1.769 -1.740", "H 0.618 -0.581 -2.531", "H 1.380 -0.226 -1.165", "H -0.356 2.414 -1.194", "H -0.858 1.036 -1.824", "H -0.765 0.319 -4.003", "H -1.500 -0.711 -3.103"], "saddle 2": ["Si 1.346 -1.296 -2.192", "O 1.000 -0.563 -0.751", "Si 0.522 0.801 -0.040", "O -0.713 0.787 0.998", "Si -2.230 1.373 1.300", "O 1.076 2.224 -0.545", "Si 0.884 3.482 -1.605", "Cl -1.289 0.904 -1.921", "O 1.443 -1.855 2.040", "O -2.087 -1.905 -0.716", "O 1.798 0.596 1.252", "O -1.066 -2.503 1.453", "H 1.704 -0.283 -3.210", "H 2.503 -2.187 -1.943", "H 0.192 -2.102 -2.645", "H -3.256 0.456 0.759", "H -2.386 2.728 0.730", "H -2.358 1.435 2.775", "H 1.939 4.463 -1.261", "H -0.447 4.104 -1.436", "H 1.072 3.017 -2.996", "H -0.108 -2.232 1.617", "H 1.577 -2.030 2.988", "H 2.065 -2.445 1.579", "H -1.856 -2.565 -1.389", "H -1.864 -1.029 -1.116", "H 1.767 -0.333 1.661", "H 1.834 1.248 1.973", "H -1.610 -2.097 2.151", "H -1.449 -2.194 0.492"], "the products' complex": ["Si 1.443 -0.505 2.460", "O 0.746 -0.979 1.037", "Si 0.565 -0.801 -0.548", "O 1.713 -1.509 -1.418", "Si 3.044 -2.474 -1.611", "O 0.580 0.804 -0.917", "Si 1.587 1.764 -1.866", "Cl -3.750 1.701 -1.459", "O -3.137 -0.659 0.264", "O -0.913 -1.433 -0.889", "O -1.399 2.196 0.266", "O -2.300 0.790 2.281", "H 2.328 -1.591 2.936", "H 2.217 0.738 2.241", "H 0.358 -0.265 3.439", "H 3.631 -2.762 -0.282", "H 2.625 -3.730 -2.272", "H 4.014 -1.746 -2.457", "H 2.979 1.612 -1.390", "H 1.106 3.148 -1.685", "H 1.470 1.337 -3.277", "H -3.445 0.096 -0.351", "H -2.993 1.227 2.805", "H -2.290 -1.025 -0.153", "H -2.199 2.099 -0.370", "H -1.140 -1.637 -1.812", "H -1.661 1.719 1.122", "H -0.640 1.691 -0.147", "H -2.861 -0.211 1.129", "H -1.682 0.404 2.926"]}, "run_times": ["search by a learned potential (OrbMol-v2) plus a model of solvation (30 atoms): 1,039 s on 32 vCPUs (AMD EPYC).", "convergence of saddles, with the descents to their ends, by B3LYP-D4 in C-PCM water, in PySCF, 6 runs (30 atoms): 458 to 2,925 s each on 16 vCPUs (AMD EPYC).", "relaxation of the lowest candidates by B3LYP-D4 in C-PCM water, in PySCF, 3 runs (30 atoms): 641 to 878 s each on 16 vCPUs (AMD EPYC).", "vibrations by B3LYP-D4 in C-PCM water, in PySCF, 5 runs (30 atoms): 618 to 930 s each on 32 vCPUs (AMD EPYC, Intel Xeon).", "def2-TZVPD single points in PySCF, in four functionals in SMD water, and in ωB97M-V also in C-PCM and a vacuum, 8 runs (30 atoms): 602 to 833 s each on 8 vCPUs (AMD EPYC, Intel Xeon).", "search by a learned potential (OrbMol-v2) plus a model of solvation, 3 runs (13 to 18 atoms): 213 to 310 s each on 16 vCPUs (AMD EPYC).", "relaxation of the lowest candidates by B3LYP-D4 in C-PCM water, in PySCF, 2 runs (17 to 18 atoms): 188 to 395 s each on 8 vCPUs (AMD EPYC).", "vibrations by B3LYP-D4 in C-PCM water, in PySCF, 2 runs (17 to 18 atoms): 233 to 315 s each on 16 vCPUs (AMD EPYC).", "relaxation of the lowest candidates by B3LYP-D4 in C-PCM water, in PySCF, 3 runs (2 to 13 atoms): 16 to 107 s each on 4 vCPUs (AMD EPYC).", "vibrations by B3LYP-D4 in C-PCM water, in PySCF, 3 runs (2 to 13 atoms): 7 to 149 s each on 4 vCPUs (AMD EPYC, Intel Xeon).", "search by a learned potential (OrbMol-v2) plus a model of solvation, 2 runs (2 to 3 atoms): 9 to 10 s each on 4 vCPUs (AMD EPYC).", "def2-TZVPD single points in PySCF, in four functionals in SMD water, and in ωB97M-V also in C-PCM and a vacuum, 5 runs (2 to 18 atoms): 9 to 286 s each on 4 vCPUs (AMD EPYC)."]}